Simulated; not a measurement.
{"formula": "Sr3LaMn2W2O12", "space_group": "P1", "property": "a calculation that gave no result", "of": {"calculation": "a search for hops corrected in HSE06", "settings": {"ion": "Sr", "by": "vacancy", "directions": 1}}, "method": {"name": "a search for hops corrected in HSE06, for the crystal as relaxed in r²SCAN+U (U = 1.7 eV on Mn and 3 eV on W)", "program": "dft"}, "notes": ["The remaining notes are on the crystal's structure and ground state.", "The gap in r²SCAN+U may be too narrow, but a U on Mo or W can also open a gap in a crystal that is really a metal.", "The magnetic orders were compared without spin–orbit coupling, which is strong on W, and can change which is lowest.", "r²SCAN+U can choose the wrong magnetic order, or give one to a crystal that really has none."], "caution": "Some of these results are doubtful; see the notes after them.", "structure": {"cell": {"a": 5.673, "b": 5.705, "c": 8.063, "alpha": 90.16, "beta": 89.86, "gamma": 90.68}, "sites": [["Sr", "1a", 0, 0, 0], ["Sr", "1a", 0.0194, 0.0764, 0.4974], ["Sr", "1a", 0.5084, 0.5668, 0.4946], ["La", "1a", 0.5083, 0.5009, 0.006], ["Mn", "1a", 0.0082, 0.5382, 0.7461], ["Mn", "1a", 0.5085, 0.0341, 0.2504], ["W", "1a", 0.0109, 0.5376, 0.2497], ["W", "1a", 0.5071, 0.0374, 0.7474], ["O", "1a", 0.0924, 0.5533, 0.0033], ["O", "1a", 0.2006, 0.8121, 0.2829], ["O", "1a", 0.2348, 0.8446, 0.7152], ["O", "1a", 0.2915, 0.3341, 0.2784], ["O", "1a", 0.3196, 0.3123, 0.7162], ["O", "1a", 0.4392, 0.0584, 0.9839], ["O", "1a", 0.5809, 0.0219, 0.5167], ["O", "1a", 0.6951, 0.7625, 0.7918], ["O", "1a", 0.7208, 0.7372, 0.2055], ["O", "1a", 0.7765, 0.2385, 0.7888], ["O", "1a", 0.8055, 0.2738, 0.204], ["O", "1a", 0.9426, 0.5202, 0.4909]], "relaxed_in": "r²SCAN+U (U = 1.7 eV on Mn and 3 eV on W)", "starting_structure": "a calculated one from the Materials Project"}, "ground_state": {"method": "r²SCAN+U", "program": "dft", "energy_above_hull_meV_per_atom": 12, "magnetic_order": "antiferromagnetic"}, "notes_on_the_results": {"notes": ["Those differ slightly, which adds to the error of any difference between the runs, and can by itself fail a check.", "No barrier is given for Sr by vacancies, since in the vacancy's supercell, atoms over 4.5 Å from the vacancy ended with their orbitals filled otherwise than in the perfect crystal. The search ran in the learned potential PET-OMat, in a supercell of 80 atoms that repeats every 11.3 Å, with the crystal's lattice held. The vacancy is made by removing Sr²⁺, against a uniform background charge. The lattice is r²SCAN+U's, and HSE06's own could give another barrier. As the potential relaxes it, without DFT, the vacancy is lowest at Sr2. It is as low at Sr3 and 0.23 eV higher at Sr1. In HSE06, with the potential's correction for the cell's size, Sr2 is the lowest, and Sr3 is 0.19 eV higher. Energies are counted from the vacancy's lowest form, and the potential's values, with the same correction for the cell's size, are in brackets. Those values and all of the potential's other figures below come from structures that the potential relaxed and DFT didn't. The vacancy's hops calculated in HSE06 are one from Sr2 to Sr1, of 4.03 Å, with its saddle at 2.49 eV (2.74); one from Sr2 to Sr1, of 4.08 Å, at 2.60 eV (2.79). The potential's own energies, on structures that it relaxed and DFT didn't, give 2.79 eV. DFT has no energy for the saddle that limits the path, so none of its figures counts as a value. In the supercell the potential has 2.83 eV for the saddle that limits its own easiest path, and on the same structures, with no atom moved, a second potential, MACE-MPA-0, has 2.91 eV.", "The remaining notes are on the crystal's structure and ground state.", "The lowest calculated mixture of competing phases rests on the fitted energy of W, with which that metal's compounds are usually off by 0.1 eV for each of its atoms, and seldom by over 0.3. Alloys and other metal-rich compounds of W are left out in r²SCAN+U, and one of them might lower the mixture."]}, "run_times": {"this_calculation": ["HSE06 single point, 12 runs (spin-polarised): from 38 s (40 atoms, 2 k-points) to 9.8 min (79 atoms, 1 k-point, charged cell) on 16 vCPUs, summing to 51 min.", "r²SCAN+U single point, 15 runs (spin-polarised): from 24 s (40 atoms, 2 k-points) to 8.0 min (79 atoms, 1 k-point, charged cell) on 4 vCPUs, summing to 39 min.", "The learned potential PET-OMat, relaxations and nudged elastic bands for a vacancy's hops, then single points of the smaller cell in MACE-MPA-0 (79 atoms, at least 6 paths, minima and saddles relaxed again with 319 atoms): 3.3 min on 16 vCPUs (Intel Xeon).", "The learned potential PET-OMat, finite-difference Hessian to precondition DFT's steps, 4 runs (79 atoms): 49 to 57 s each on 4 vCPUs (AMD EPYC), summing to 3.6 min.", "r²SCAN+U single point, 3 runs (79 atoms, 1 k-point, spin-polarised, charged cell): 4.0 to 11 min each on 4 vCPUs, summing to 25 min.", "Together these used 19 vCPU-hours."]}}